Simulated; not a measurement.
{"material": "amorphous SiO₂/largely crystalline HfO₂ with an oxide layer of Sr, at 10.9×10¹⁴ cations/cm²", "family": "thinner and thicker dipole layers between amorphous silica and largely crystalline hafnia", "design": {"dopant": "Sr", "codopant": null, "share": 50, "cations": 12}, "added_cations_1e14_per_cm2": {"Sr": 10.88}, "method": "Learned potentials made this structure. NEP89 quenched the two films, and PET-MAD relaxed them, and then, with every mass set to 25 u, melted the middle of the stack at 5000 K, held it at 3200 K for 4.5 ps, cooled it to 1400 K in 9 ps and then to 100 K, and relaxed it. r²SCAN at 500 eV (PAW, Γ point, dipole correction) then relaxed it for up to 12 steps, towards 0.12 eV/Å. Atoms tagged 0 stayed where the potentials put them, and those tagged 2 moved as one body. The undoped stacks' and crystalline oxides' values were calculated beforehand in the DFT code, with the same PAW files. A threshold shift is the vacuum step of a blank, which is the same stack with a layer of HfO₂, less this stack's. The blank's layer has as many cations as this one. What HSE06 adds to the blank is taken from a blank with eight. No cell was tested for whether bonds still join the silica to the hafnia.", "check_against_measurements": "At this dose the method failed its check. With La, Al and Y, mean shifts from the blank were 0.37 V off, where predicting no shift gives 0.29, though the three came out in the measured order. From the stack with no layer, which wasn't the check's zero, they were 0.20 V off. The measured values were interpolated or scaled from other doses, and the other elements and quantities are unchecked at this one. Measured with Sr alone, in other stacks: the most negative of five caps of unknown dose (Kirsch et al., Applied Physics Letters, 2008), whose shifts were 0.25 to 0.6 V in size (Sivasubramani et al., VLSI Symposium 2007).", "limits": "There is no silicon channel, gate metal or fixed charge, and the layer was put at the interface by hand. The potentials have no explicit long-range electrostatics. PET-MAD's energies favour large dipoles more than r²SCAN's do, so it probably exaggerates differences between layers. The slab's free faces can set its gap. The melt's height is fixed by an assumed volume for each oxide, which the added thickness mostly repeats.", "note": "This is one small glass. Its step scatters from glass to glass by 0.6 to 1.2 V, depending on the layer, so only the mean of many is a prediction. A state's shares are as the DFT code divides it among the atoms, and another division would give other shares.", "zero_of_the_shifts": "The blank only adds HfO₂ to HfO₂, which should shift nothing, yet its vacuum step lies 0.41 ± 0.05 V from that of the stack with no layer, for an unknown cause. So the zero of these shifts is unsure by about that much, and those from the blank were mostly more negative than the measured ones.", "threshold_shift_of_all_cells_V": {"mean": -1.608, "standard_error": 0.092, "cells": 128, "mean_from_the_stack_with_no_layer": -1.198}, "r2SCAN": {"vacuum_step_hafnia_less_silica_eV": -0.875, "slab_gap_eV": 4.154, "highest_filled_state_shares": {"O": 0.96, "Si": 0.02, "Hf": 0.01, "Sr": 0.02}, "lowest_empty_state_shares": {"O": 0.43, "Si": 0.0, "Hf": 0.54, "Sr": 0.02}, "threshold_shift_V": -0.583, "largest_force_left_eV_per_angstrom": 1.223, "dopants": {"Sr": {"effective_coordination_number": 5.94, "oxygen_bond_angstrom": 2.577, "share_of_its_oxygens_on_Si": 0.73, "share_of_its_oxygens_on_Hf": 0.43}}, "Si_O_Si_bridges": 37, "oxygens_on_one_Si": 23, "O_O_bonds": 0}, "structure_from_the_learned_potentials": {"cell_angstrom": [10.5, 10.5, 30.0], "elements": "O O O O O O O O O Si O O Si Si O Si Si Si O O O O O O O Si O O O O O Si O O O O O O O O O O Si Si Si O Si O O O Si O O O Si Si O O Si Si Si O Si O Si Si O O Si O Si Si O Hf O O O O O O O Hf Hf O O O Hf Hf O Hf O O O Hf Hf O Hf O O O Hf O O O O O O Hf O O O O Hf O O Hf O Hf Hf O O O O Hf O Hf O O O O O Hf O Hf Hf O Hf Hf O Hf O Hf O O O O O O Sr Sr Sr Sr Sr O O Sr Sr O Sr O O Sr Sr Sr O Sr O O", "tags": "100100010010101110101101110110001101111000110010000000101110111110110000222121121221112121122211111112121211212221111122122112111222221221222122111111111111111111111111", "positions_angstrom": [[2.549, 2.081, 10.458], [7.977, 2.748, 6.839], [0.426, 9.484, 7.421], [9.323, 10.186, 14.34], [2.584, 2.646, 5.711], [4.185, 0.449, 6.172], [9.515, 9.741, 5.234], [1.719, 5.81, 9.848], [2.039, 4.202, 7.738], [7.746, 1.691, 8.034], [8.514, 8.509, 11.88], [6.371, 1.012, 7.578], [2.225, 0.847, 9.447], [0.568, 9.525, 5.795], [5.955, 5.76, 16.373], [5.94, 4.358, 10.201], [4.167, 6.361, 10.254], [9.56, 9.828, 8.209], [5.931, 9.633, 10.693], [1.297, 8.131, 5.297], [6.74, 3.574, 11.386], [3.425, 10.267, 9.724], [8.597, 4.931, 5.597], [0.088, 7.182, 11.436], [7.426, 1.884, 9.664], [3.899, 2.68, 11.129], [0.085, 3.268, 6.209], [2.926, 1.748, 16.287], [5.573, 5.797, 10.877], [8.351, 9.051, 7.453], [9.152, 0.88, 8.039], [5.559, 10.349, 6.83], [4.706, 7.198, 13.793], [3.467, 3.516, 12.408], [2.138, 6.81, 7.473], [0.846, 0.221, 9.931], [9.597, 8.887, 9.594], [7.561, 1.197, 12.318], [3.301, 6.421, 11.672], [9.245, 4.48, 8.181], [2.243, 1.184, 7.864], [7.773, 6.522, 7.548], [9.218, 7.671, 10.723], [5.362, 9.866, 16.388], [9.147, 3.828, 6.673], [1.614, 5.299, 5.414], [8.662, 5.249, 14.746], [8.038, 7.598, 5.212], [1.598, 0.23, 5.462], [6.657, 4.666, 8.808], [1.607, 3.85, 6.219], [4.051, 5.562, 8.731], [10.165, 6.702, 6.577], [6.602, 9.758, 5.691], [6.705, 1.894, 11.183], [1.216, 6.734, 6.138], [5.086, 1.574, 11.468], [8.487, 6.343, 10.038], [4.818, 9.381, 9.632], [2.69, 1.112, 6.294], [4.489, 2.213, 16.234], [3.819, 9.61, 15.931], [0.062, 0.575, 14.882], [4.139, 7.896, 9.833], [3.249, 7.361, 13.094], [8.066, 5.465, 8.729], [4.622, 3.487, 9.918], [5.464, 0.959, 16.883], [8.619, 6.443, 6.176], [5.19, 9.317, 8.062], [2.451, 5.576, 8.486], [8.099, 9.102, 5.842], [5.485, 3.884, 22.971], [4.015, 7.385, 24.358], [2.72, 2.138, 24.733], [6.828, 5.648, 21.212], [5.162, 9.134, 24.784], [0.324, 3.44, 18.434], [9.369, 5.031, 20.63], [8.015, 3.886, 22.781], [6.276, 3.903, 19.34], [6.602, 5.634, 23.262], [1.351, 2.138, 23.258], [1.399, 2.151, 21.156], [10.183, 5.099, 14.16], [1.673, 8.675, 18.156], [1.352, 9.136, 23.256], [1.866, 6.807, 19.088], [10.413, 2.134, 24.785], [2.806, 0.581, 20.584], [4.159, 9.714, 21.066], [2.72, 9.139, 24.731], [2.719, 5.64, 24.732], [4.015, 0.384, 24.361], [7.739, 3.846, 20.736], [3.997, 2.296, 20.221], [0.444, 3.738, 20.368], [8.818, 5.25, 16.431], [9.12, 9.148, 20.855], [2.052, 5.853, 17.458], [2.308, 10.428, 17.248], [2.765, 7.386, 22.774], [1.419, 9.53, 20.984], [5.16, 5.634, 24.784], [1.051, 0.69, 18.668], [7.97, 5.637, 24.738], [6.757, 2.067, 21.15], [5.461, 1.999, 19.0], [0.235, 3.887, 22.972], [6.738, 8.543, 20.731], [0.236, 7.387, 22.971], [10.414, 9.136, 24.784], [9.266, 7.386, 24.364], [9.026, 0.026, 18.724], [9.138, 2.263, 20.184], [7.103, 4.751, 17.53], [3.756, 0.086, 18.724], [0.147, 9.385, 19.502], [4.014, 3.884, 24.362], [8.015, 0.386, 22.779], [10.312, 7.364, 19.479], [7.971, 2.138, 24.739], [8.017, 7.385, 22.78], [9.596, 1.868, 18.049], [5.642, 8.754, 17.541], [6.602, 2.136, 23.264], [3.848, 7.198, 19.415], [6.379, 0.238, 19.382], [1.722, 5.289, 20.555], [2.765, 0.386, 22.775], [5.487, 0.386, 22.972], [9.268, 0.385, 24.362], [0.236, 0.386, 22.968], [1.35, 5.638, 23.258], [5.07, 8.882, 19.618], [5.162, 2.135, 24.788], [6.603, 9.136, 23.261], [7.972, 0.327, 20.546], [5.489, 7.385, 22.97], [9.265, 3.885, 24.365], [7.971, 9.138, 24.736], [8.329, 7.114, 20.507], [2.762, 3.886, 22.777], [10.412, 5.636, 24.786], [7.876, 2.736, 17.562], [0.747, 1.315, 13.61], [6.45, 9.701, 15.224], [1.153, 10.082, 15.584], [10.376, 7.781, 13.809], [7.675, 7.755, 16.546], [9.695, 0.312, 11.792], [6.461, 8.77, 12.899], [1.297, 4.95, 12.128], [4.868, 3.27, 17.389], [2.155, 6.575, 14.013], [4.211, 4.797, 20.76], [5.489, 4.704, 13.655], [7.663, 4.033, 14.402], [7.507, 1.619, 14.859], [10.053, 1.659, 16.05], [8.148, 6.765, 14.381], [1.695, 8.35, 10.084], [3.881, 7.001, 16.275], [0.82, 4.266, 16.179], [2.772, 8.851, 12.68], [3.066, 0.607, 13.746], [7.637, 6.38, 18.722], [5.009, 2.432, 14.747]]}, "structure_after_r2SCAN": {"cell_angstrom": [10.5, 10.5, 30.0], "elements": "O O O O O O O O O Si O O Si Si O Si Si Si O O O O O O O Si O O O O O Si O O O O O O O O O O Si Si Si O Si O O O Si O O O Si Si O O Si Si Si O Si O Si Si O O Si O Si Si O Hf O O O O O O O Hf Hf O O O Hf Hf O Hf O O O Hf Hf O Hf O O O Hf O O O O O O Hf O O O O Hf O O Hf O Hf Hf O O O O Hf O Hf O O O O O Hf O Hf Hf O Hf Hf O Hf O Hf O O O O O O Sr Sr Sr Sr Sr O O Sr Sr O Sr O O Sr Sr Sr O Sr O O", "tags": "100100010010101110101101110110001101111000110010000000101110111110110000222121121221112121122211111112121211212221111122122112111222221221222122111111111111111111111111", "positions_angstrom": [[2.397, 2.084, 10.407], [7.977, 2.748, 6.839], [0.426, 9.484, 7.421], [9.082, 10.164, 14.075], [2.584, 2.646, 5.711], [4.185, 0.449, 6.172], [9.515, 9.741, 5.234], [1.562, 5.805, 9.749], [2.039, 4.202, 7.738], [7.746, 1.691, 8.034], [8.293, 8.522, 11.681], [6.371, 1.012, 7.578], [2.15, 0.824, 9.424], [0.568, 9.525, 5.795], [5.807, 5.725, 16.046], [5.913, 4.157, 10.149], [4.341, 6.402, 10.216], [9.56, 9.828, 8.209], [5.977, 10.337, 10.457], [1.297, 8.131, 5.297], [6.544, 3.265, 11.321], [3.364, 10.219, 9.69], [8.597, 4.931, 5.597], [0.03, 7.279, 11.452], [7.417, 1.798, 9.65], [3.736, 2.747, 11.046], [0.085, 3.268, 6.209], [2.594, 1.768, 15.986], [5.572, 5.595, 10.891], [8.351, 9.051, 7.453], [9.152, 0.88, 8.039], [5.559, 10.349, 6.83], [4.692, 7.293, 13.556], [3.298, 3.72, 12.212], [2.138, 6.81, 7.473], [0.785, 0.166, 9.871], [9.601, 8.836, 9.539], [7.252, 0.961, 12.283], [3.257, 6.512, 11.448], [9.245, 4.48, 8.181], [2.243, 1.184, 7.864], [7.773, 6.522, 7.548], [9.168, 7.675, 10.68], [5.095, 9.894, 16.127], [9.147, 3.828, 6.673], [1.614, 5.299, 5.414], [8.619, 5.296, 14.593], [8.038, 7.598, 5.212], [1.598, 0.23, 5.462], [6.657, 4.666, 8.808], [1.607, 3.85, 6.219], [4.051, 5.562, 8.731], [10.165, 6.702, 6.577], [6.602, 9.758, 5.691], [6.384, 1.493, 11.05], [1.216, 6.734, 6.138], [4.725, 1.554, 11.574], [8.502, 6.302, 10.041], [4.849, 9.551, 9.602], [2.69, 1.112, 6.294], [4.154, 2.25, 16.002], [3.59, 9.652, 15.557], [-0.196, 0.575, 14.589], [4.663, 7.992, 10.065], [3.224, 7.428, 12.892], [8.066, 5.465, 8.729], [4.558, 3.354, 9.761], [5.079, 0.977, 16.674], [8.619, 6.443, 6.176], [5.19, 9.317, 8.062], [2.451, 5.576, 8.486], [8.099, 9.102, 5.842], [5.25, 3.81, 22.589], [3.781, 7.31, 23.976], [2.485, 2.063, 24.351], [6.626, 5.617, 20.849], [4.927, 9.06, 24.402], [0.186, 3.368, 18.08], [9.157, 5.075, 20.302], [7.78, 3.811, 22.399], [6.079, 3.977, 19.01], [6.367, 5.56, 22.879], [1.116, 2.063, 22.876], [1.215, 2.092, 20.767], [10.143, 5.131, 14.032], [1.286, 8.579, 17.674], [1.118, 9.062, 22.874], [1.601, 6.742, 18.685], [10.178, 2.06, 24.403], [2.607, 0.499, 20.236], [3.91, 9.622, 20.77], [2.486, 9.065, 24.348], [2.484, 5.566, 24.35], [3.78, 0.31, 23.979], [7.558, 3.801, 20.385], [3.846, 2.142, 19.801], [0.246, 3.692, 20.009], [8.71, 5.192, 16.271], [8.907, 8.992, 20.506], [1.877, 5.761, 17.099], [2.014, 10.346, 16.89], [2.53, 7.312, 22.391], [1.18, 9.457, 20.576], [4.925, 5.559, 24.401], [0.718, 0.617, 18.249], [7.735, 5.563, 24.355], [6.589, 1.977, 20.694], [5.389, 2.045, 18.632], [0.0, 3.812, 22.589], [6.475, 8.748, 20.545], [0.001, 7.312, 22.588], [10.179, 9.062, 24.402], [9.031, 7.311, 23.981], [8.711, 0.012, 18.487], [9.02, 2.423, 19.835], [6.959, 4.833, 17.251], [3.356, -0.255, 18.406], [-0.117, 9.325, 19.136], [3.779, 3.809, 23.979], [7.781, 0.312, 22.397], [10.075, 7.286, 19.089], [7.737, 2.064, 24.356], [7.782, 7.31, 22.397], [9.35, 1.853, 17.8], [5.346, 8.694, 17.195], [6.368, 2.062, 22.881], [3.578, 7.156, 19.027], [6.027, 0.145, 18.95], [1.491, 5.272, 20.188], [2.53, 0.312, 22.393], [5.252, 0.312, 22.589], [9.033, 0.31, 23.98], [0.002, 0.312, 22.585], [1.116, 5.563, 22.875], [4.762, 8.83, 19.281], [4.927, 2.061, 24.406], [6.368, 9.061, 22.879], [7.544, 0.025, 20.224], [5.254, 7.311, 22.588], [9.03, 3.811, 23.983], [7.736, 9.064, 24.354], [8.234, 6.99, 20.197], [2.528, 3.812, 22.395], [10.178, 5.562, 24.404], [7.56, 2.679, 17.332], [0.475, 1.376, 13.349], [6.302, 9.843, 15.08], [0.924, 10.032, 15.18], [10.394, 7.831, 13.809], [7.549, 7.932, 16.333], [9.446, 0.355, 11.568], [6.387, 8.964, 12.813], [1.17, 5.018, 11.997], [4.494, 3.295, 17.17], [2.159, 6.633, 13.824], [3.955, 4.733, 20.342], [5.398, 4.751, 13.496], [7.602, 4.126, 14.151], [7.287, 1.729, 14.638], [9.799, 1.613, 15.789], [8.164, 6.844, 14.3], [1.683, 8.293, 10.042], [3.731, 6.976, 16.02], [0.841, 4.009, 15.855], [2.728, 8.901, 12.457], [2.838, 0.67, 13.451], [7.374, 6.521, 18.41], [4.751, 2.501, 14.552]]}, "run_times": ["melt and quench of 2 cells with the learned potential PET-MAD, 64 runs (168 atoms): 3,206 to 5,577 s each on 4 vCPUs (AMD EPYC, Intel Xeon).", "r²SCAN relaxation, 128 runs (168 atoms): 98 to 1,326 s each on 16 vCPUs (AMD EPYC, Intel Xeon).", "HSE06 single point, 4 runs (168 atoms): 426 to 1,154 s each on 16 vCPUs (AMD EPYC, Intel Xeon)."]}